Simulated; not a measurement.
{"title": "On SrF₂(111), one Sr atom takes 1 NH₃", "sort": "ligand addition", "process": "A model of a step in thermal atomic layer etching. Materials and reagents are varied systematically, so this pair needn't be a known or workable etch.", "surface": "SrF₂(111). The reacting atom is one of the top Sr atoms, chosen for its low coordination. It starts with 7 F as neighbours, of which no F is terminal.", "notation": "Each energy is that of its equation's right side less the left, so it's negative where energy is released. What isn't in square brackets is a gas.", "series": [{"series": "On fluorides and fluorinated surfaces, a metal atom takes 1 NH₃", "what_changes": "the surface", "here": "SrF₂(111)"}, {"series": "On the (111) face of a fluorite difluoride, a metal atom takes 1 NH₃", "what_changes": "the compound", "here": "SrF₂"}, {"series": "On SrF₂(111), one Sr atom takes 1 of a neutral base", "what_changes": "the ligand", "here": "NH₃"}, {"series": "On SrF₂(111), one Sr atom takes one NH₃ after another", "what_changes": "their number", "here": 1}], "method": {"slab": "The slab was cut from the crystal, at r²SCAN+rVV10's lattice, as a stoichiometric and nonpolar one whose ending the learned potential PET-MAD chose. Both its sides were relaxed in r²SCAN+rVV10 before its lowest atoms were held. For this record DFT relaxed all but the 18 held atoms of the slab's 81 (Sr₂₇F₅₄), in a periodic cell of 12.23 by 12.23 Å at 60° (1.29 nm²) that is 27.5 Å high.", "dft": "Plane-wave PAW DFT in our DFT code, with a cutoff of 570 eV (around which the plane waves fade out), the Γ point alone, Gaussian smearing of 0.02 eV and a dipole correction. Each gas is one molecule in a box, at the same cutoff. Structures were converged on r²SCAN+rVV10's own forces, to 0.03 eV/Å unless a doubt says otherwise, by our optimiser, in which a learned potential only chooses the next point. Each energy is then a single point with a search for lower electronic states, magnetic ones included. The values in HSE06-D3(BJ), rev-vdW-DF2, RPBE and ωB97M-V are such single points on r²SCAN+rVV10's structures, and not those methods' own minima or saddles. RPBE has no dispersion term, so can put a state that dispersion binds, as it does a large adsorbed molecule, far too high.", "search": "Each changed surface was searched with the potential PET-MAD-S 1.6, learned from r²SCAN without spin, with D3(BJ) added, in 144 to 480 relaxations from random starts, short hot dynamics, ligands placed anew and hops of anions. Only forms in which every ligand is whole and bonded to the reacting atom, and no other metal atom has moved by over 1.6 Å, were counted. Those counts include a deeper search, from new starts and with more moves of anions, for the surface without its Sr atom and 2 F. The vacancy was also searched without the limit on moves, which gained 0.1 eV at most. Molecules' shapes and spins were searched with the learned potential OrbMol-v2. DFT relaxed the lowest one or few of each, and its own lowest is given. A lower form may exist.", "crystal": "The bulk crystal is SrF₂ in the space group Fm-3m, relaxed in r²SCAN+rVV10, with a 6×6×6 mesh of k-points."}, "known_errors": ["This sort of step hasn't been checked against measurements on surfaces.", "A search with twice the effort and another seed led DFT to a form of one of the changed surfaces over 0.1 eV lower in 11 of 46 repeated cases (by up to 1.33 eV). Those repeats were made without any deeper search. On halides, slabs with 1.5 to 2.1 times the atoms changed 12 cases' energies by 0.076 eV on average (2.1% of their mean size), and by at most 0.22. VASP, on the same structures and where it found the same total moments, changed 26 cases' energies by 0.035 eV on average (1.3% of their mean size), and by at most 0.18. A finer k-mesh changed 24 cases' energies by 0.007 eV on average (0.2% of their mean size), and by at most 0.08.", "With two or more ligands on the atom, one search alone can miss a far lower form. ", "Molecules and crystals passed our check of the changes between like cases, against measured or tabulated enthalpies, which include the vibrations that these energies lack. r²SCAN+rVV10's mean errors, with their shares of the enthalpies' mean size, were 0.17 eV (5%) for 19 sublimations of halides, 0.10 eV (9%) for 13 gaseous dimers and adducts, 0.31 eV (33%) for 9 gas reactions that each exchange two to four F for Cl (half of it from InF₃ alone) and 0.33 eV (35%) for 4 reactions that form gaseous acetylacetonates. In the first two groups its values mostly lie above the enthalpies. On r²SCAN+rVV10's structures the four shares were 4, 8, 50 and 52% in HSE06-D3(BJ); 11, 10, 39 and 46% in rev-vdW-DF2; 43, 42, 41 and 53% in RPBE; 4, 5, 35 and 24% in ωB97M-V.", "Energies are electronic ones, extrapolated to no smearing, with no zero-point, thermal or entropy terms and no spin–orbit coupling. They hold for this slab and coverage, and the slab's size wasn't varied for this case.", "These are differences between minima. No barrier was calculated, nor any decomposition of the ligands, and each gas is the one written molecule, though some would condense or form larger ones."], "values": [{"quantity": "energy to take up the last ligand", "definition": "[the starting surface] + NH₃ → [the surface with 1 NH₃ on its Sr atom]", "eV": {"r²SCAN+rVV10": -0.55, "HSE06-D3(BJ)": -0.56, "rev-vdW-DF2": -0.51, "RPBE": -0.28, "ωB97M-V": -0.54}, "agreement": "The 4 methods with dispersion agree on the sign, and span 0.05 eV, or 9% of r²SCAN+rVV10's value. RPBE, without dispersion, has the same sign as r²SCAN+rVV10."}, {"quantity": "energy for the atom to leave with its ligands", "definition": "[the surface with 1 NH₃ on its Sr atom] → [the surface without its Sr atom and 2 F] + SrF₂(NH₃)", "eV": {"r²SCAN+rVV10": 6.48, "HSE06-D3(BJ)": 6.37, "rev-vdW-DF2": 5.91, "RPBE": 4.67, "ωB97M-V": 6.56}, "agreement": "The 4 methods with dispersion agree on the sign, and span 0.65 eV, or 10% of r²SCAN+rVV10's value. RPBE, without dispersion, has the same sign as r²SCAN+rVV10."}, {"quantity": "energy for the atom to leave as its plain halide", "definition": "[the starting surface] → [the surface without its Sr atom and 2 F] + SrF₂", "eV": {"r²SCAN+rVV10": 6.8, "HSE06-D3(BJ)": 6.65, "rev-vdW-DF2": 6.22, "RPBE": 5.05, "ωB97M-V": 6.88}, "agreement": "The 4 methods with dispersion agree on the sign, and span 0.66 eV, or 10% of r²SCAN+rVV10's value. RPBE, without dispersion, has the same sign as r²SCAN+rVV10."}, {"quantity": "energy of the whole removal from this site", "definition": "[the starting surface] + NH₃ → [the surface without its Sr atom and 2 F] + SrF₂(NH₃)", "eV": {"r²SCAN+rVV10": 5.93, "HSE06-D3(BJ)": 5.81, "rev-vdW-DF2": 5.41, "RPBE": 4.39, "ωB97M-V": 6.02}, "agreement": "The 4 methods with dispersion agree on the sign, and span 0.61 eV, or 10% of r²SCAN+rVV10's value. RPBE, without dispersion, has the same sign as r²SCAN+rVV10."}, {"quantity": "energy of the whole removal from the bulk crystal", "definition": "[one Sr atom's share of the bulk crystal] + NH₃ → SrF₂(NH₃)", "eV": {"r²SCAN+rVV10": 3.77, "HSE06-D3(BJ)": 3.74, "rev-vdW-DF2": 3.39, "RPBE": 2.63, "ωB97M-V": 3.78}, "agreement": "The 4 methods with dispersion agree on the sign, and span 0.39 eV, or 10% of r²SCAN+rVV10's value. RPBE, without dispersion, has the same sign as r²SCAN+rVV10."}], "states": {"about": "All of these are r²SCAN+rVV10's, unless a key names another method. An atom's number is its place in the cell, and a bonded neighbour is any atom within about 1.3 times the sum of the covalent radii. A slab's gap and edges are those of the whole thin slab at its k-points, surface states and underside included, so they aren't the material's own. Where a molecule has no bound empty level, its LUMO is a state of its box. The dipole is the whole cell's, and is positive where its positive end is on top. Numbers differ from state to state. Positions are those of the reacting atom, its ligands and their bonded neighbours, or of the atoms around a vacancy, with the vacuum along +z.", "each": [{"state": "the starting surface", "formula": "Sr₂₇F₅₄", "bonded_neighbours_Å": {"Sr21": "F45 2.47, F70 2.49, F71 2.49, F65 2.49, F43 2.50, F63 2.50, F44 2.50"}, "bonds_that_tie_it_to_the_surface_Å": {"Sr21": [2.47, 2.49, 2.49, 2.49, 2.5, 2.5, 2.5]}, "bader_charges_e": {"Sr21": 1.72}, "gap_eV": {"r²SCAN+rVV10": 7.2, "HSE06-D3(BJ)": 8.32}, "band_edges_from_the_vacuum_eV": {"r²SCAN+rVV10": {"highest_filled": -8.15, "lowest_empty": -0.95}, "HSE06-D3(BJ)": {"highest_filled": -9.22, "lowest_empty": -0.9}}, "dipole_e_Å": 0.0, "positions_Å": "Sr21 10.19 3.53 13.45; F43 10.19 1.17 12.61; F44 12.23 4.70 12.61; F45 10.19 3.53 10.98; F63 8.15 4.70 12.61; F65 12.23 2.35 14.26; F70 10.19 5.88 14.25; F71 8.15 2.35 14.26"}, {"state": "the surface with 1 NH₃ on its Sr atom", "formula": "Sr₂₇NH₃F₅₄", "other_starts_relaxed_by_dft_lie_higher_by_eV": [0.0, 0.22], "bonded_neighbours_Å": {"Sr21": "F63 2.51, F44 2.52, F43 2.52, F70 2.52, F71 2.53, F45 2.55, F65 2.57, N82 2.71"}, "bonds_that_tie_it_to_the_surface_Å": {"Sr21": [2.51, 2.52, 2.52, 2.52, 2.53, 2.55, 2.57]}, "ligands'_bonds_to_metal_atoms_Å": ["NH₃: N82–Sr21 2.71"], "rise_from_its_starting_place_Å": 0.08, "bader_charges_e": {"Sr21": 1.71, "N82": -1.11, "sum over the ligands": 0.03}, "gap_eV": {"r²SCAN+rVV10": 6.32, "HSE06-D3(BJ)": 7.11}, "band_edges_from_the_vacuum_eV": {"r²SCAN+rVV10": {"highest_filled": -7.02, "lowest_empty": -0.69}, "HSE06-D3(BJ)": {"highest_filled": -7.87, "lowest_empty": -0.77}}, "dipole_e_Å": 0.32, "positions_Å": "Sr21 10.18 3.54 13.53; F43 10.20 1.18 12.63; F44 12.23 4.70 12.63; F45 10.19 3.53 10.98; F63 8.15 4.70 12.63; F65 12.30 2.31 14.30; F70 10.19 5.95 14.27; F71 8.09 2.31 14.28; N82 10.29 3.36 16.24; H83 11.17 2.88 16.37; H84 9.55 2.76 16.59; H85 10.30 4.21 16.79"}, {"state": "NH₃", "formula": "NH₃", "bader_charges_e": {"N1": -1.05}}, {"state": "the surface without its Sr atom and 2 F", "formula": "Sr₂₆F₅₂", "other_starts_relaxed_by_dft_lie_higher_by_eV": [0.28, 0.48], "bonded_neighbours_Å": {"F62": "Sr20 2.35, Sr19 2.44, Sr18 2.46", "F42": "Sr26 2.36, Sr23 2.44, Sr8 2.46", "F43": "Sr21 2.41, Sr24 2.41, Sr9 2.51", "F44": "Sr9 2.38, Sr18 2.38, Sr8 2.38", "F68": "Sr19 2.34, Sr23 2.34", "Sr20": "F62 2.35, F50 2.39, F51 2.41, F69 2.43, F52 2.46, F65 2.49", "Sr26": "F42 2.36, F50 2.38, F53 2.41, F63 2.43, F56 2.46, F65 2.48", "Sr24": "F58 2.36, F61 2.40, F43 2.41, F67 2.44, F56 2.46, F64 2.47"}, "gap_eV": {"r²SCAN+rVV10": 5.98, "HSE06-D3(BJ)": 7.01}, "dipole_e_Å": 0.24, "positions_Å": "Sr20 8.00 7.05 13.36; Sr24 8.29 14.25 13.37; Sr26 6.03 10.44 13.36; F42 4.12 11.61 12.62; F43 6.28 15.40 12.67; F44 10.20 3.54 10.73; F62 8.04 4.81 12.62; F68 7.66 2.07 14.63"}, {"state": "SrF₂(NH₃)", "formula": "SrNH₃F₂", "bonded_neighbours_Å": {"Sr1": "F2 2.13, F3 2.17, N4 2.67, H5 2.68"}, "bader_charges_e": {"Sr1": 1.67, "F2": -0.85, "F3": -0.85, "N4": -1.16}, "homo_lumo_gap_eV": {"r²SCAN+rVV10": 5.61, "HSE06-D3(BJ)": 6.35}, "positions_Å": "Sr1 7.64 6.46 7.94; F2 5.79 6.25 6.91; F3 7.90 7.09 10.00; N4 8.74 8.88 8.01; H5 8.62 8.71 9.01; H6 8.17 9.69 7.77; H7 9.70 9.17 7.87"}, {"state": "SrF₂", "formula": "SrF₂", "bonded_neighbours_Å": {"Sr1": "F3 2.11, F2 2.11"}, "bader_charges_e": {"Sr1": 1.68, "F3": -0.84}}]}, "run_times": ["r²SCAN+rVV10 relaxation in our DFT code, with the learned potential PET-MAD choosing the steps, 10 runs (78 to 85 atoms): 25 to 108 s each on 16 vCPUs (AMD EPYC).", "r²SCAN+rVV10 single point in our DFT code, with a search for lower electronic states, 10 runs (78 to 85 atoms): 33 to 119 s each on 16 vCPUs (AMD EPYC, Intel Xeon, Intel Xeon 6975P-C).", "search for low forms with the learned potential PET-MAD and D3(BJ), 5 runs (78 to 85 atoms): 979 to 2,594 s each on 16 vCPUs (AMD EPYC, Intel Xeon).", "search for low forms with the learned potential PET-MAD and D3(BJ) (81 atoms): 1,567 s on 32 vCPUs (AMD EPYC).", "rev-vdW-DF2 single point in our DFT code, with a search for lower electronic states, 4 runs (78 to 85 atoms): 29 to 47 s each on 16 vCPUs (AMD EPYC, Intel Xeon 6975P-C).", "RPBE single point in our DFT code, with a search for lower electronic states, 4 runs (78 to 85 atoms): 20 to 52 s each on 16 vCPUs (AMD EPYC, Intel Xeon).", "HSE06-D3(BJ) single point in our DFT code, with a search for lower electronic states, 3 runs (78 to 81 atoms): 13 to 14 s each on one H200.", "ωB97M-V single point in our DFT code, with a search for lower electronic states, 2 runs (78 to 81 atoms): 20 to 23 s each on one H200.", "HSE06-D3(BJ) single point in our DFT code, with a search for lower electronic states (85 atoms): 16 s on one H100.", "ωB97M-V single point in our DFT code, with a search for lower electronic states, 2 runs (78 to 85 atoms): 22 to 33 s each on one H100.", "search for a molecule's low forms with the learned potential OrbMol-v2, 3 runs (3 to 7 atoms): 8 to 24 s each on 8 vCPUs (AMD EPYC).", "r²SCAN+rVV10 relaxation of a molecule in our DFT code, with the learned potential OrbMol-v2 choosing the steps, 3 runs (3 to 7 atoms): 15 to 33 s each on 16 vCPUs (AMD EPYC).", "r²SCAN+rVV10 single point of a molecule in our DFT code, with a search for lower electronic states, 3 runs (3 to 7 atoms): 29 to 66 s each on 8 vCPUs (AMD EPYC, AMD EPYC 9755).", "rev-vdW-DF2 single point of a molecule in our DFT code, with a search for lower electronic states, 3 runs (3 to 7 atoms): 23 to 44 s each on 8 vCPUs (AMD EPYC, AMD EPYC 9755).", "RPBE single point of a molecule in our DFT code, with a search for lower electronic states, 3 runs (3 to 7 atoms): 10 to 27 s each on 8 vCPUs (AMD EPYC, AMD EPYC 9755).", "HSE06-D3(BJ) single point of a molecule in our DFT code, with a search for lower electronic states, 3 runs (3 to 7 atoms): 23 to 50 s each on 8 vCPUs (AMD EPYC, AMD EPYC 9755).", "ωB97M-V single point of a molecule in our DFT code, with a search for lower electronic states, 2 runs (3 to 4 atoms): 68 to 75 s each on 8 vCPUs (AMD EPYC).", "a run of our DFT code that needed more memory (7 atoms): 66 s on 8 vCPUs (AMD EPYC).", "ωB97M-V single point of a molecule in our DFT code, with a search for lower electronic states (7 atoms): 17 s on one H100.", "r²SCAN+rVV10 single point of the bulk crystal in our DFT code, with a search for lower electronic states (3 atoms): 4 s on 16 vCPUs (AMD EPYC).", "rev-vdW-DF2 single point of the bulk crystal in our DFT code, with a search for lower electronic states (3 atoms): 4 s on 16 vCPUs (AMD EPYC).", "RPBE single point of the bulk crystal in our DFT code, with a search for lower electronic states (3 atoms): 3 s on 16 vCPUs (AMD EPYC).", "HSE06-D3(BJ) single point of the bulk crystal in our DFT code, with a search for lower electronic states (3 atoms): 30 s on 16 vCPUs (AMD EPYC).", "ωB97M-V single point of the bulk crystal in our DFT code, with a search for lower electronic states (3 atoms): 18 s on one H200."]}